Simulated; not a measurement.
{"formula": "Ni2Al", "space_group": "Pnma", "property": "Bader charges", "method": {"name": "r²SCAN, with Bader's analysis of the density", "program": "our DFT code", "known_error": "In our tests on over 100 crystals, our DFT code's and VASP's mean charges of an element differed by 0.01 e in the median, and by about 0.3 e at most, in perchlorates, where our DFT code's match a calculation with all the electrons."}, "notes": ["Sites are numbered by element in the order of the structure's list, and are given only where an element's atoms differ by 0.05 e or more.", "A Bader charge is not an oxidation state: in a salt it's usually smaller, and in an alloy it also counts how the atoms share the space.", "Our own script averages the atoms' charges, and gives any maximum of the density on a bond between two like atoms of a non-metal or metalloid to those atoms.", "Electrons between the atoms, as in an electride, count as an atom's unless the density has a maximum there."], "values": {"mean_charges_e": {"Ni": -0.99, "Al": 1.97}, "charges_of_unlike_sites_e": {"Ni1": -0.88, "Ni2": -1.09}, "mean_basin_volumes_Å3": {"Ni": 14.2, "Al": 5.3}}, "structure": {"cell": {"a": 4.934, "b": 3.729, "c": 7.319}, "sites": [["Ni", "4c", 0.0729, 0.25, 0.2361], ["Ni", "4c", 0.1532, 0.25, 0.573], ["Al", "4c", 0.1666, 0.25, 0.9024]], "relaxed_in": "r²SCAN", "starting_structure": "a calculated one from the Alexandria database"}, "ground_state": {"method": "r²SCAN", "program": "our DFT code", "energy_above_hull_meV_per_atom": 16, "magnetic_order": "none"}, "notes_on_the_results": {"notes": ["The remaining notes are on the crystal's structure and ground state.", "The crystal lies 16 meV per atom above another structure of this formula, one built by analogy with a form of Pt₂Al, in space group Pmma."]}, "run_times": {"this_property": ["Our DFT code, r²SCAN single point with Bader charges (12 atoms, 630 k-points): 1.7 min on 4 vCPUs (Intel Xeon)."]}}